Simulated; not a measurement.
{"formula": "Zn2Ni3O8", "space_group": "P6_3mc", "property": "surface energy and band edges", "of": {"face": "(1 0 -1 2)", "terminations": ["2 O, with Zn (out of ZnNi) at 0.25 Å and Ni at 1.41 Å beneath it as cut", "2 O, with 2 O at 0.55 Å, Ni (out of ZnNi) at 0.68 Å, 2 O at 0.83 Å and 2 Ni at 1.23 Å beneath it as cut"]}, "method": {"name": "r²SCAN+U (U = 2.4 eV on Ni) on a slab", "program": "dft"}, "notes": ["The cut isn't flat, but goes round some atoms.", "The cut breaks 10.6 Zn–O (1.99 to 2.13 Å) and 7.9 Ni–O (1.89 to 1.91 Å) bonds per nm², for the two new faces together.", "The slab's two sides differ, so its energy and stress are their means, and any pair of numbers is in the order of the terminations.", "With a U, the d or f electrons at a face may have several states, and no other was sought.", "The slab is bare and stoichiometric. A learned potential (PET-OMat) chose its cut.", "The remaining notes are on the crystal's structure and ground state.", "In a compound of low-spin Fe, Co or Ni without moments, the gap in r²SCAN+U can be too wide as well as too narrow."], "caution": "Some of these results are doubtful; see the notes after them.", "structure": {"cell": {"a": 5.658, "c": 9.08}, "sites": [["Zn", "2b", "1/3", "2/3", 0], ["Zn", "2b", "1/3", "2/3", 0.384], ["Ni", "6c", 0.1647, 0.8353, 0.6728], ["O", "2a", 0, 0, 0.0706], ["O", "2b", "1/3", "2/3", 0.7782], ["O", "6c", 0.1554, 0.8446, 0.2786], ["O", "6c", 0.4813, 0.5187, 0.5554]], "relaxed_in": "r²SCAN+U (U = 2.4 eV on Ni)", "starting_structure": "a calculated one from the Alexandria database", "slab": {"atoms": 156, "thickness_A": 20.0, "surface_cell": {"a": 5.66, "b": 13.36, "gamma": 90.0}}}, "values": {"mean_surface_energy_J_per_m2": null, "ionisation_energy_eV": null, "electron_affinity_eV": null}, "ground_state": {"method": "r²SCAN+U", "program": "dft", "energy_above_hull_meV_per_atom": 104, "magnetic_order": "none"}, "notes_on_the_results": {"notes": ["As cut, the slab has an electric field inside, from a polar cut or from charge that passes between its sides, and it wasn't relaxed. Another termination of this face needn't have one. Such a field tilts a slab's levels, and makes its energy depend on its thickness. So its figures are unreliable, and none is given as a value.", "The remaining notes are on the crystal's structure and ground state.", "Another structure of this formula, one from the Materials Project in space group C2/m, lies 22 meV per atom below the crystal."], "on_the_method": {"known_error": "None applies, since it gives no value."}}, "run_times": {"this_property": ["The learned potential PET-OMat, first guess at the structure, which DFT may not use (26 atoms): 10 s on 4 vCPUs (AMD EPYC).", "The learned potential PET-OMat, screening and relaxations of candidate slabs, 8 runs: from 10 s (at most 128 atoms) to 5.7 min (at most 200 atoms, 5 faces) on 16 vCPUs, summing to 21 min.", "r²SCAN+U single point, 28 runs: from 19 s (26 atoms, 800 k-points) to 22 min (156 atoms, 40 k-points, cell with vacuum) on 16 vCPUs, summing to 2.4 h.", "r²SCAN+U single point, 3 runs (26 atoms): from 36 s (100 k-points) to 3.0 min (165 k-points) on 4 vCPUs (Intel Xeon), summing to 5.8 min.", "r²SCAN+U single point, 2 runs (234 atoms, 30 k-points, cell with vacuum): 16 min each on 32 vCPUs (Intel Xeon).", "r²SCAN+U relaxation in a fixed cell, 6 runs (cell with vacuum): from 66 s (78 atoms, 12 k-points, 12 steps) to 4.8 min (130 atoms, 28 k-points, 4 steps) on 16 vCPUs, summing to 16 min.", "r²SCAN+U single point with band energies, 2 runs (130 atoms, 60 k-points, bands at 18 k-points, cell with vacuum): 5.1 to 8.2 min each on 16 vCPUs.", "r²SCAN+U single point with band energies, 2 runs (26 atoms, bands at 1 k-point): 28 s (75 k-points) and 37 s (100 k-points) on 4 vCPUs (Intel Xeon).", "HSE06 single point with band energies (26 atoms, 75 k-points, bands at 1 k-point): 32 s on 16 vCPUs (AMD EPYC).", "HSE06 single point, 2 runs (78 atoms, 12 k-points, cell with vacuum): 4.2 to 4.4 min each on 16 vCPUs (AMD EPYC).", "Together these used 71 vCPU-hours.", "These runs were for 10 cuts of its faces together."]}}